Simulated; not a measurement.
{"formula": "Li2PtO3", "space_group": "C2/m", "property": "phonon spectrum", "method": {"name": "harmonic phonons by finite displacements in r²SCAN", "program": "The DFT code for the forces and phonopy 4.13 for the interpolation, with our own scripts for the force constants and sums", "known_error": "In our tests of r²SCAN on insulators without moments, the highest optical frequency at Γ, without any longitudinal shift, was typically 1.3% from the measured one (91 crystals) and the entropy at 298 K 1.2% (62), with nine in ten within about 6 and 4%, but one soft polar mode was 30% too low."}, "notes": ["The force constants are from frozen waves at 12 distinct wavevectors, on a superlattice that is at least 11 Å across.", "The LO–TO splitting is from Born charges and ε∞ found by perturbation theory with r²SCAN.", "The optical frequencies at Γ are without the shift of the longitudinal modes.", "The sums over the modes are given whether or not the crystal survives to each temperature, and leave out anharmonicity and thermal expansion.", "An instability between the calculated wavevectors could be missed, as could a weak one to a uniform strain.", "The Debye temperature is that of a Debye spectrum with the same mean frequency, and can lie far from the usual one, which rests on the sound waves.", "The dispersion's lines are in the reciprocal axes of the conventional cell, and run from Γ up to the wave that doubles the primitive cell. A point with * is interpolated, which is least sure for the lowest branches, and can make a real mode imaginary. At ζ = 0 the longitudinal modes have their shift for that direction.", "Wavevectors q are in the reciprocal axes of the conventional cell. After ≡ comes the shortest equivalent one.", "The values leave out spin–orbit coupling.", "The remaining notes are on the crystal's structure and ground state.", "In our tests on compounds of Rh, Ir, Pd, Pt or Au with oxygen or a halogen, the gap in r²SCAN was typically 30 to 50% narrower than HSE06's, which may itself be too wide."], "structure": {"cell": {"a": 5.195, "b": 8.986, "c": 5.071, "beta": 110}, "sites": [["Li", "2a", 0, 0, 0], ["Li", "2d", 0, 0.5, 0.5], ["Li", "4g", 0, 0.3372, 0], ["Pt", "4h", 0, 0.1667, 0.5], ["O", "4i", 0.2319, 0, 0.7357], ["O", "8j", 0.249, 0.1735, 0.2668]], "relaxed_in": "r²SCAN", "starting_structure": "a calculated one from the Open Quantum Materials Database"}, "values": {"has_imaginary_modes": false, "highest_frequency_cm-1": 667, "optical_frequencies_at_gamma_cm-1": [153, 155, 185, 215, 238, 244, 265, 266, 280, 291, 299, 307, 319, 333, 339, 351, 370, 383, 385, 394, 400, 479, 516, 518, 528, 536, 561, 564, 572, 574, 574, 581, 606], "highest_longitudinal_frequency_at_gamma_cm-1": 667, "frequencies_at_zone_boundary_cm-1": {"q = (0, 0, 1/2)": [56, 59, 110, 149, 154, 180, 242, 245, 261, 268, 280, 282, 287, 289, 297, 324, 339, 340, 341, 351, 375, 385, 395, 478, 516, 520, 521, 529, 538, 560, 568, 568, 580, 583, 626, 637], "q = (1, 0, 0) ≡ (0, 1, 0)": [83, 92, 106, 161, 168, 174, 198, 198, 220, 227, 279, 281, 289, 301, 303, 330, 340, 343, 351, 371, 389, 391, 392, 408, 506, 516, 522, 546, 553, 554, 563, 574, 576, 584, 628, 630], "q = (1/2, 1/2, 0)": [89, 94, 121, 162, 173, 178, 197, 215, 216, 259, 266, 286, 297, 301, 319, 329, 339, 354, 365, 371, 376, 378, 399, 412, 506, 513, 521, 529, 548, 561, 564, 566, 579, 585, 616, 625], "q = (1, 0, 1/2) ≡ (0, 1, 1/2)": [94, 119, 122, 157, 164, 192, 195, 205, 221, 265, 276, 282, 296, 298, 299, 322, 344, 346, 346, 370, 374, 389, 407, 414, 511, 515, 519, 531, 554, 558, 560, 566, 579, 589, 600, 605], "q = (1/2, 1/2, 1/2)": [94, 106, 113, 154, 170, 182, 195, 201, 223, 237, 268, 273, 278, 292, 306, 313, 341, 351, 354, 371, 376, 390, 396, 416, 509, 520, 529, 534, 547, 561, 561, 571, 584, 585, 607, 617]}, "dispersion_cm-1": {"(ζ, 0, 0)": {"ζ = 0": [0, 0, 0, 155, 185, 209, 223, 238, 244, 266, 266, 280, 291, 299, 307, 319, 334, 339, 351, 370, 383, 385, 398, 433, 479, 518, 528, 536, 558, 563, 564, 574, 574, 581, 606, 663], "ζ = 1/2*": [87, 89, 130, 145, 174, 197, 198, 209, 217, 238, 283, 302, 304, 304, 323, 331, 334, 343, 357, 373, 374, 379, 400, 417, 505, 514, 523, 525, 527, 563, 565, 572, 580, 591, 599, 640], "ζ = 1": [83, 92, 106, 161, 168, 174, 198, 198, 220, 227, 279, 281, 289, 301, 303, 330, 340, 343, 351, 371, 389, 391, 392, 408, 506, 516, 522, 546, 553, 554, 563, 574, 576, 584, 628, 630]}, "(0, ζ, 0)": {"ζ = 0": [0, 0, 0, 153, 155, 215, 238, 244, 247, 265, 266, 280, 292, 299, 307, 319, 333, 340, 351, 370, 383, 394, 400, 415, 479, 517, 528, 536, 559, 561, 564, 572, 574, 581, 606, 667], "ζ = 1/2*": [44, 58, 97, 137, 168, 204, 215, 218, 245, 255, 265, 268, 289, 292, 321, 322, 337, 347, 351, 368, 382, 390, 403, 404, 502, 517, 538, 542, 556, 558, 563, 564, 568, 593, 600, 659], "ζ = 1": [83, 92, 106, 161, 168, 174, 198, 198, 220, 227, 279, 281, 289, 301, 303, 330, 340, 343, 351, 371, 389, 391, 392, 408, 506, 516, 522, 546, 553, 554, 563, 574, 576, 584, 628, 630]}, "(0, 0, ζ)": {"ζ = 0": [0, 0, 0, 153, 155, 185, 238, 244, 253, 265, 266, 280, 291, 299, 309, 319, 335, 339, 351, 378, 383, 385, 394, 479, 513, 518, 518, 528, 536, 564, 571, 574, 574, 581, 606, 649], "ζ = 1/4*": [34, 38, 75, 150, 156, 181, 242, 243, 261, 261, 266, 283, 286, 294, 305, 332, 332, 340, 344, 366, 372, 391, 391, 479, 513, 517, 525, 527, 528, 564, 565, 573, 582, 582, 612, 647], "ζ = 1/2": [56, 59, 110, 149, 154, 180, 242, 245, 261, 268, 280, 282, 287, 289, 297, 324, 339, 340, 341, 351, 375, 385, 395, 478, 516, 520, 521, 529, 538, 560, 568, 568, 580, 583, 626, 637]}}, "density_of_states": {"bin_width_cm-1": 40, "percent_of_modes": [0, 2, 5, 4, 6, 7, 6, 11, 11, 11, 3, 0, 6, 10, 12, 4, 1]}, "mean_frequency_cm-1": 366, "mean_frequency_by_element_cm-1": {"Li": 313, "Pt": 201, "O": 456}, "debye_temperature_of_the_mean_frequency_K": 702, "widest_gap_cm-1": 0, "zero_point_energy_meV_per_atom": 68.0, "vibrational_free_energy_meV_per_atom": {"50 K": 68, "100 K": 67, "200 K": 60, "298 K": 45, "600 K": -34, "1000 K": -196}, "vibrational_entropy_J_per_K_mol_atoms": {"50 K": 0.8, "100 K": 3.5, "200 K": 10.6, "298 K": 17.4, "600 K": 32.3, "1000 K": 44.5}, "isochoric_heat_capacity_J_per_K_mol_atoms": {"50 K": 1.9, "100 K": 6.4, "200 K": 14.6, "298 K": 19.0, "600 K": 23.2, "1000 K": 24.3}, "isochoric_specific_heat_at_298_K_J_per_g_K": 0.443, "mean_on_site_force_constant_N_per_m": {"Li": 44, "Pt": 702, "O": 215}, "rms_displacement_along_one_axis_at_298_K_Å": {"Li": 0.13, "Pt": 0.056, "O": 0.078}, "rms_displacement_along_one_axis_at_0_K_Å": {"Li": 0.093, "Pt": 0.025, "O": 0.053}, "rms_displacement_by_axis_at_298_K_Å": {"Li": {"a": 0.139, "b": 0.131, "c": 0.123}, "Pt": {"a": 0.055, "b": 0.054, "c": 0.06}, "O": {"a": 0.078, "b": 0.077, "c": 0.078}}}, "ground_state": {"method": "r²SCAN", "program": "dft", "energy_above_hull_meV_per_atom": 0, "magnetic_order": "none"}, "notes_on_the_results": {"notes": ["The zone's boundary is listed only where a wave doubles the cell. The softest mode there has 81% of its kinetic energy on Pt and 18% on O, and moves the atoms mostly along b.", "The spectrum has no gap wider than 6 cm⁻¹."]}, "run_times": {"this_property": ["r²SCAN single point, 27 runs (12 atoms, 6×6×6 k-mesh): 13 to 25 s each on 4 vCPUs (AMD EPYC), summing to 9.4 min.", "r²SCAN single point, 51 runs (24 atoms, 108 k-points): 7 to 16 s each on 16 vCPUs (AMD EPYC), summing to 11 min.", "r²SCAN single point, 107 runs: from 10 s (24 atoms, 108 k-points) to 1.9 min (72 atoms, 36 k-points) on 16 vCPUs (Intel Xeon), summing to 69 min.", "r²SCAN DFPT permittivity and Born charges with their ground state (12 atoms, 135 k-points, further k-points of its own for the field's response): 8 s on 16 vCPUs (AMD EPYC).", "phonopy, phonon spectrum and thermal properties from given force constants (12 atoms): 7 s on 4 vCPUs (AMD EPYC).", "phonopy, phonon density of states from given force constants (12 atoms): 4 s on 4 vCPUs (AMD EPYC).", "phonopy, phonon dispersion from given force constants (12 atoms): 2 s on 4 vCPUs (AMD EPYC).", "Together these used 22 vCPU-hours."]}}